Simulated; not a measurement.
{"series": "A film of tetragonal (P4mm) PbTiO₃ (001), ending in PbO, at the polar bulk's lattice, between Pt(001) electrodes", "what_changes": "the film's thickness", "about": "These values are gathered from the members' own records, and the series may have further members that aren't given here. A pair of members is compared in the methods that have both. The methods disagree on it if two put it in opposite orders, each by more than any stated margin, and it's otherwise too close to tell if one is within that margin. Signs are counted likewise. A percentage is null where the mean size is within the margin. Agreement between methods doesn't show that they're right.", "quantities": [{"quantity": "the electron barrier at the top electrode, with the polarisation pointing towards it, with HSE06's band edges, in eV", "methods_and_checks": ["Each is a shorted, periodic stack at 0 K, relaxed in r²SCAN+rVV10 in VASP from one domain, with interfaces that the learned potential PET-MAD proposed. The other methods are single points on that structure. The electrodes are strained onto the film, by amounts and in cells that can differ between members. An alloy is one ordered arrangement. A stack with an electrode of pure Fe, Co or Ni has collinear spin, and any other has no spin, even if it's magnetic. A barrier is the distance from the Fermi level to the film's band edge, extrapolated to its outermost cations along the straight line of the electrostatic potential at its middle's atoms, whose slope is the field. In a polar (001) fluorite that line is fitted with a tail from each face, which falls to 31% a plane, so its field is the one that the middle would have without the faces' distortions. The values with HSE06's edges are r²SCAN+rVV10's, moved by HSE06's shift of the edge in the film's bulk, so for one bulk their changes are r²SCAN+rVV10's own. These ideal interfaces miss our marks against measured ones, which are rough, oxidised and full of defects. Our 52 barriers with HSE06's edges are a mean of 0.6 eV (28%) off, counting three that we couldn't calculate as wholly wrong, and their changes between electrodes 0.47 eV (94%), with 71% of signs right. In GaN the Fermi level always came out too near the valence band, by up to 1.2 eV. In our own tests, HSE06 in the whole stack differed from its edges alone by a mean of 0.15 eV, and by up to 0.7 (25%). An electrode twice as thick moved two stacks' barriers by up to 0.07 eV (3%), and Quantum ESPRESSO matched VASP's PBEsol barriers to a mean of 0.01 eV (under 1%). Faces of nearly the same energy can have very different barriers, and the search can miss a lower one. Between HfO₂, Hf₀.₅Zr₀.₅O₂ and ZrO₂ on one electrode, beyond the usual shift between those films, 30% of the barriers differed by over 0.25 eV (14% of their mean), and the worst by 2.5 eV, which can reverse the change on switching. So such a difference may come from the face that was found, and not from the film or electrode."], "members": [{"member": "9 cation planes", "note": "It has doubts on its thinness.", "HSE06's edges on r²SCAN+rVV10's line-up": 1.51}, {"member": "13 cation planes", "HSE06's edges on r²SCAN+rVV10's line-up": 1.44}, {"member": "17 cation planes", "HSE06's edges on r²SCAN+rVV10's line-up": 1.43}, {"member": "21 cation planes", "HSE06's edges on r²SCAN+rVV10's line-up": 1.45}, {"member": "25 cation planes", "HSE06's edges on r²SCAN+rVV10's line-up": 1.43}]}, {"quantity": "the electron barrier at the top electrode, with the polarisation pointing towards it, in eV", "methods_and_checks": ["Each is a shorted, periodic stack at 0 K, relaxed in r²SCAN+rVV10 in VASP from one domain, with interfaces that the learned potential PET-MAD proposed. The other methods are single points on that structure. The electrodes are strained onto the film, by amounts and in cells that can differ between members. An alloy is one ordered arrangement. A stack with an electrode of pure Fe, Co or Ni has collinear spin, and any other has no spin, even if it's magnetic. A barrier is the distance from the Fermi level to the film's band edge, extrapolated to its outermost cations along the straight line of the electrostatic potential at its middle's atoms, whose slope is the field. In a polar (001) fluorite that line is fitted with a tail from each face, which falls to 31% a plane, so its field is the one that the middle would have without the faces' distortions. These ideal interfaces miss our marks against measured ones, which are rough, oxidised and full of defects. Our 52 barriers with HSE06's edges are a mean of 0.6 eV (28%) off, counting three that we couldn't calculate as wholly wrong, and their changes between electrodes 0.47 eV (94%), with 71% of signs right. In GaN the Fermi level always came out too near the valence band, by up to 1.2 eV. In our own tests, HSE06 in the whole stack differed from its edges alone by a mean of 0.15 eV, and by up to 0.7 (25%). An electrode twice as thick moved two stacks' barriers by up to 0.07 eV (3%), and Quantum ESPRESSO matched VASP's PBEsol barriers to a mean of 0.01 eV (under 1%). Faces of nearly the same energy can have very different barriers, and the search can miss a lower one. Between HfO₂, Hf₀.₅Zr₀.₅O₂ and ZrO₂ on one electrode, beyond the usual shift between those films, 30% of the barriers differed by over 0.25 eV (14% of their mean), and the worst by 2.5 eV, which can reverse the change on switching. So such a difference may come from the face that was found, and not from the film or electrode."], "members": [{"member": "9 cation planes", "note": "It has doubts on its thinness.", "r²SCAN+rVV10": 0.99, "PBEsol": 0.8, "LDA": 0.73, "RPBE": 0.82, "TASK": 1.19}, {"member": "13 cation planes", "r²SCAN+rVV10": 0.92, "PBEsol": 0.74, "LDA": 0.67, "RPBE": 0.75, "TASK": 1.11}, {"member": "17 cation planes", "r²SCAN+rVV10": 0.91, "PBEsol": 0.72, "LDA": 0.65, "RPBE": 0.74, "TASK": 1.09}, {"member": "21 cation planes", "r²SCAN+rVV10": 0.92, "PBEsol": 0.74, "LDA": 0.67, "RPBE": 0.76, "TASK": 1.11}, {"member": "25 cation planes", "r²SCAN+rVV10": 0.91, "PBEsol": 0.73, "LDA": 0.66, "RPBE": 0.74, "TASK": 1.1}], "agreement": {"margin": 0.05, "all methods": {"on_each_member's_sign": {"agree": 5, "disagree": 0}, "on_each_pair's_order": {"agree": 4, "disagree": 0, "too_close_to_tell": 6}}, "PBEsol against r²SCAN+rVV10": {"on_each_member's_sign": {"agree": 5, "disagree": 0}, "on_each_pair's_order": {"agree": 4, "disagree": 0, "too_close_to_tell": 6}, "mean_difference": -0.184, "mean_absolute_difference_as_percent_of_the_mean_size": 19.8, "mean_absolute_difference_in_changes_between_members_as_percent_of_their_mean_size": null}, "LDA against r²SCAN+rVV10": {"on_each_member's_sign": {"agree": 5, "disagree": 0}, "on_each_pair's_order": {"agree": 4, "disagree": 0, "too_close_to_tell": 6}, "mean_difference": -0.254, "mean_absolute_difference_as_percent_of_the_mean_size": 27.3, "mean_absolute_difference_in_changes_between_members_as_percent_of_their_mean_size": null}, "RPBE against r²SCAN+rVV10": {"on_each_member's_sign": {"agree": 5, "disagree": 0}, "on_each_pair's_order": {"agree": 4, "disagree": 0, "too_close_to_tell": 6}, "mean_difference": -0.168, "mean_absolute_difference_as_percent_of_the_mean_size": 18.1, "mean_absolute_difference_in_changes_between_members_as_percent_of_their_mean_size": null}, "TASK against r²SCAN+rVV10": {"on_each_member's_sign": {"agree": 5, "disagree": 0}, "on_each_pair's_order": {"agree": 4, "disagree": 0, "too_close_to_tell": 6}, "mean_difference": 0.19, "mean_absolute_difference_as_percent_of_the_mean_size": 20.4, "mean_absolute_difference_in_changes_between_members_as_percent_of_their_mean_size": null}}}, {"quantity": "the electron barrier at the top electrode, with the polarisation pointing away from it, with HSE06's band edges, in eV", "methods_and_checks": ["Each is a shorted, periodic stack at 0 K, relaxed in r²SCAN+rVV10 in VASP from one domain, with interfaces that the learned potential PET-MAD proposed. The other methods are single points on that structure. The electrodes are strained onto the film, by amounts and in cells that can differ between members. An alloy is one ordered arrangement. A stack with an electrode of pure Fe, Co or Ni has collinear spin, and any other has no spin, even if it's magnetic. A barrier is the distance from the Fermi level to the film's band edge, extrapolated to its outermost cations along the straight line of the electrostatic potential at its middle's atoms, whose slope is the field. In a polar (001) fluorite that line is fitted with a tail from each face, which falls to 31% a plane, so its field is the one that the middle would have without the faces' distortions. The values with HSE06's edges are r²SCAN+rVV10's, moved by HSE06's shift of the edge in the film's bulk, so for one bulk their changes are r²SCAN+rVV10's own. These ideal interfaces miss our marks against measured ones, which are rough, oxidised and full of defects. Our 52 barriers with HSE06's edges are a mean of 0.6 eV (28%) off, counting three that we couldn't calculate as wholly wrong, and their changes between electrodes 0.47 eV (94%), with 71% of signs right. In GaN the Fermi level always came out too near the valence band, by up to 1.2 eV. In our own tests, HSE06 in the whole stack differed from its edges alone by a mean of 0.15 eV, and by up to 0.7 (25%). An electrode twice as thick moved two stacks' barriers by up to 0.07 eV (3%), and Quantum ESPRESSO matched VASP's PBEsol barriers to a mean of 0.01 eV (under 1%). Faces of nearly the same energy can have very different barriers, and the search can miss a lower one. Between HfO₂, Hf₀.₅Zr₀.₅O₂ and ZrO₂ on one electrode, beyond the usual shift between those films, 30% of the barriers differed by over 0.25 eV (14% of their mean), and the worst by 2.5 eV, which can reverse the change on switching. So such a difference may come from the face that was found, and not from the film or electrode."], "members": [{"member": "9 cation planes", "note": "It has doubts on its thinness.", "HSE06's edges on r²SCAN+rVV10's line-up": 1.77}, {"member": "13 cation planes", "HSE06's edges on r²SCAN+rVV10's line-up": 1.79}, {"member": "17 cation planes", "HSE06's edges on r²SCAN+rVV10's line-up": 1.83}, {"member": "21 cation planes", "HSE06's edges on r²SCAN+rVV10's line-up": 1.79}, {"member": "25 cation planes", "HSE06's edges on r²SCAN+rVV10's line-up": 1.78}]}, {"quantity": "the electron barrier at the top electrode, with the polarisation pointing away from it, in eV", "methods_and_checks": ["Each is a shorted, periodic stack at 0 K, relaxed in r²SCAN+rVV10 in VASP from one domain, with interfaces that the learned potential PET-MAD proposed. The other methods are single points on that structure. The electrodes are strained onto the film, by amounts and in cells that can differ between members. An alloy is one ordered arrangement. A stack with an electrode of pure Fe, Co or Ni has collinear spin, and any other has no spin, even if it's magnetic. A barrier is the distance from the Fermi level to the film's band edge, extrapolated to its outermost cations along the straight line of the electrostatic potential at its middle's atoms, whose slope is the field. In a polar (001) fluorite that line is fitted with a tail from each face, which falls to 31% a plane, so its field is the one that the middle would have without the faces' distortions. These ideal interfaces miss our marks against measured ones, which are rough, oxidised and full of defects. Our 52 barriers with HSE06's edges are a mean of 0.6 eV (28%) off, counting three that we couldn't calculate as wholly wrong, and their changes between electrodes 0.47 eV (94%), with 71% of signs right. In GaN the Fermi level always came out too near the valence band, by up to 1.2 eV. In our own tests, HSE06 in the whole stack differed from its edges alone by a mean of 0.15 eV, and by up to 0.7 (25%). An electrode twice as thick moved two stacks' barriers by up to 0.07 eV (3%), and Quantum ESPRESSO matched VASP's PBEsol barriers to a mean of 0.01 eV (under 1%). Faces of nearly the same energy can have very different barriers, and the search can miss a lower one. Between HfO₂, Hf₀.₅Zr₀.₅O₂ and ZrO₂ on one electrode, beyond the usual shift between those films, 30% of the barriers differed by over 0.25 eV (14% of their mean), and the worst by 2.5 eV, which can reverse the change on switching. So such a difference may come from the face that was found, and not from the film or electrode."], "members": [{"member": "9 cation planes", "note": "It has doubts on its thinness.", "r²SCAN+rVV10": 1.25, "PBEsol": 1.04, "LDA": 1.0, "RPBE": 1.09, "TASK": 1.54}, {"member": "13 cation planes", "r²SCAN+rVV10": 1.27, "PBEsol": 1.06, "LDA": 1.01, "RPBE": 1.1, "TASK": 1.56}, {"member": "17 cation planes", "r²SCAN+rVV10": 1.31, "PBEsol": 1.09, "LDA": 1.05, "RPBE": 1.14, "TASK": 1.6}, {"member": "21 cation planes", "r²SCAN+rVV10": 1.26, "PBEsol": 1.05, "LDA": 1.0, "RPBE": 1.09, "TASK": 1.55}, {"member": "25 cation planes", "r²SCAN+rVV10": 1.26, "PBEsol": 1.05, "LDA": 1.0, "RPBE": 1.09, "TASK": 1.55}], "agreement": {"margin": 0.05, "all methods": {"on_each_member's_sign": {"agree": 5, "disagree": 0}, "on_each_pair's_order": {"agree": 0, "disagree": 0, "too_close_to_tell": 10}}, "PBEsol against r²SCAN+rVV10": {"on_each_member's_sign": {"agree": 5, "disagree": 0}, "on_each_pair's_order": {"agree": 0, "disagree": 0, "too_close_to_tell": 10}, "mean_difference": -0.212, "mean_absolute_difference_as_percent_of_the_mean_size": 16.7, "mean_absolute_difference_in_changes_between_members_as_percent_of_their_mean_size": null}, "LDA against r²SCAN+rVV10": {"on_each_member's_sign": {"agree": 5, "disagree": 0}, "on_each_pair's_order": {"agree": 0, "disagree": 0, "too_close_to_tell": 10}, "mean_difference": -0.258, "mean_absolute_difference_as_percent_of_the_mean_size": 20.3, "mean_absolute_difference_in_changes_between_members_as_percent_of_their_mean_size": null}, "RPBE against r²SCAN+rVV10": {"on_each_member's_sign": {"agree": 5, "disagree": 0}, "on_each_pair's_order": {"agree": 0, "disagree": 0, "too_close_to_tell": 10}, "mean_difference": -0.168, "mean_absolute_difference_as_percent_of_the_mean_size": 13.2, "mean_absolute_difference_in_changes_between_members_as_percent_of_their_mean_size": null}, "TASK against r²SCAN+rVV10": {"on_each_member's_sign": {"agree": 5, "disagree": 0}, "on_each_pair's_order": {"agree": 1, "disagree": 0, "too_close_to_tell": 9}, "mean_difference": 0.29, "mean_absolute_difference_as_percent_of_the_mean_size": 22.8, "mean_absolute_difference_in_changes_between_members_as_percent_of_their_mean_size": null}}}, {"quantity": "the upward polarisation in the film's middle, as a share of the bulk's at the same strain, after relaxing from the upward state", "methods_and_checks": ["Each is a shorted, periodic stack at 0 K, relaxed in r²SCAN+rVV10 in VASP from one domain, with interfaces that the learned potential PET-MAD proposed. The other methods are single points on that structure. The electrodes are strained onto the film, by amounts and in cells that can differ between members. An alloy is one ordered arrangement. A stack with an electrode of pure Fe, Co or Ni has collinear spin, and any other has no spin, even if it's magnetic. The barriers' changes on switching also miss our mark. Eight are a mean of 0.7 eV (130%) from measured ones, which is worse than guessing no change. SrRuO₃'s screening length on BaTiO₃ is 2.1 and 3.4 times two measured ones. An electrode twice as thick moved two stacks' changes by 0.05 eV (14 and 10%). Faces of nearly the same energy can have very different barriers, and the search can miss a lower one. Between HfO₂, Hf₀.₅Zr₀.₅O₂ and ZrO₂ on one electrode, beyond the usual shift between those films, 30% of the barriers differed by over 0.25 eV (14% of their mean), and the worst by 2.5 eV, which can reverse the change on switching. So such a difference may come from the face that was found, and not from the film or electrode."], "members": [{"member": "9 cation planes", "note": "It has doubts on its thinness.", "r²SCAN+rVV10": 0.93}, {"member": "13 cation planes", "r²SCAN+rVV10": 0.96}, {"member": "17 cation planes", "r²SCAN+rVV10": 0.97}, {"member": "21 cation planes", "r²SCAN+rVV10": 0.97}, {"member": "25 cation planes", "r²SCAN+rVV10": 0.98}]}, {"quantity": "the top electrode's electron barrier with the polarisation pointing away from it, less that with it pointing towards it, in eV", "methods_and_checks": ["Each is a shorted, periodic stack at 0 K, relaxed in r²SCAN+rVV10 in VASP from one domain, with interfaces that the learned potential PET-MAD proposed. The other methods are single points on that structure. The electrodes are strained onto the film, by amounts and in cells that can differ between members. An alloy is one ordered arrangement. A stack with an electrode of pure Fe, Co or Ni has collinear spin, and any other has no spin, even if it's magnetic. A barrier is the distance from the Fermi level to the film's band edge, extrapolated to its outermost cations along the straight line of the electrostatic potential at its middle's atoms, whose slope is the field. In a polar (001) fluorite that line is fitted with a tail from each face, which falls to 31% a plane, so its field is the one that the middle would have without the faces' distortions. A cubic electrode on a perovskite starts from one registry in both polarities, and otherwise each polarity has its own lowest interfaces. A change in their bonding can outweigh the imperfect screening, and reverse the sign. The barriers' changes on switching also miss our mark. Eight are a mean of 0.7 eV (130%) from measured ones, which is worse than guessing no change. SrRuO₃'s screening length on BaTiO₃ is 2.1 and 3.4 times two measured ones. An electrode twice as thick moved two stacks' changes by 0.05 eV (14 and 10%). Faces of nearly the same energy can have very different barriers, and the search can miss a lower one. Between HfO₂, Hf₀.₅Zr₀.₅O₂ and ZrO₂ on one electrode, beyond the usual shift between those films, 30% of the barriers differed by over 0.25 eV (14% of their mean), and the worst by 2.5 eV, which can reverse the change on switching. So such a difference may come from the face that was found, and not from the film or electrode."], "members": [{"member": "9 cation planes", "note": "It has doubts on its thinness.", "r²SCAN+rVV10": 0.26, "PBEsol": 0.24, "LDA": 0.27, "RPBE": 0.27, "TASK": 0.35}, {"member": "13 cation planes", "r²SCAN+rVV10": 0.35, "PBEsol": 0.32, "LDA": 0.34, "RPBE": 0.35, "TASK": 0.44}, {"member": "17 cation planes", "r²SCAN+rVV10": 0.4, "PBEsol": 0.37, "LDA": 0.39, "RPBE": 0.4, "TASK": 0.51}, {"member": "21 cation planes", "r²SCAN+rVV10": 0.34, "PBEsol": 0.31, "LDA": 0.33, "RPBE": 0.33, "TASK": 0.44}, {"member": "25 cation planes", "r²SCAN+rVV10": 0.35, "PBEsol": 0.31, "LDA": 0.34, "RPBE": 0.35, "TASK": 0.45}], "agreement": {"margin": 0.05, "all methods": {"on_each_member's_sign": {"agree": 5, "disagree": 0}, "on_each_pair's_order": {"agree": 5, "disagree": 0, "too_close_to_tell": 5}}, "PBEsol against r²SCAN+rVV10": {"on_each_member's_sign": {"agree": 5, "disagree": 0}, "on_each_pair's_order": {"agree": 5, "disagree": 0, "too_close_to_tell": 5}, "mean_difference": -0.03, "mean_absolute_difference_as_percent_of_the_mean_size": 8.8, "mean_absolute_difference_in_changes_between_members_as_percent_of_their_mean_size": 13.8}, "LDA against r²SCAN+rVV10": {"on_each_member's_sign": {"agree": 5, "disagree": 0}, "on_each_pair's_order": {"agree": 5, "disagree": 0, "too_close_to_tell": 5}, "mean_difference": -0.006, "mean_absolute_difference_as_percent_of_the_mean_size": 2.9, "mean_absolute_difference_in_changes_between_members_as_percent_of_their_mean_size": 13.8}, "RPBE against r²SCAN+rVV10": {"on_each_member's_sign": {"agree": 5, "disagree": 0}, "on_each_pair's_order": {"agree": 5, "disagree": 0, "too_close_to_tell": 5}, "mean_difference": 0.0, "mean_absolute_difference_as_percent_of_the_mean_size": 1.2, "mean_absolute_difference_in_changes_between_members_as_percent_of_their_mean_size": 13.8}, "TASK against r²SCAN+rVV10": {"on_each_member's_sign": {"agree": 5, "disagree": 0}, "on_each_pair's_order": {"agree": 5, "disagree": 0, "too_close_to_tell": 5}, "mean_difference": 0.098, "mean_absolute_difference_as_percent_of_the_mean_size": 28.8, "mean_absolute_difference_in_changes_between_members_as_percent_of_their_mean_size": 17.2}}}, {"quantity": "the top electrode's effective screening length, in Å", "methods_and_checks": ["Each is a shorted, periodic stack at 0 K, relaxed in r²SCAN+rVV10 in VASP from one domain, with interfaces that the learned potential PET-MAD proposed. The other methods are single points on that structure. The electrodes are strained onto the film, by amounts and in cells that can differ between members. An alloy is one ordered arrangement. A stack with an electrode of pure Fe, Co or Ni has collinear spin, and any other has no spin, even if it's magnetic. A barrier is the distance from the Fermi level to the film's band edge, extrapolated to its outermost cations along the straight line of the electrostatic potential at its middle's atoms, whose slope is the field. In a polar (001) fluorite that line is fitted with a tail from each face, which falls to 31% a plane, so its field is the one that the middle would have without the faces' distortions. The effective screening length is ε₀ times the barrier's change on switching, over the displacement field's. A cubic electrode on a perovskite starts from one registry in both polarities, and otherwise each polarity has its own lowest interfaces. A change in their bonding can outweigh the imperfect screening, and reverse the sign. The barriers' changes on switching also miss our mark. Eight are a mean of 0.7 eV (130%) from measured ones, which is worse than guessing no change. SrRuO₃'s screening length on BaTiO₃ is 2.1 and 3.4 times two measured ones. An electrode twice as thick moved two stacks' changes by 0.05 eV (14 and 10%). Faces of nearly the same energy can have very different barriers, and the search can miss a lower one. Between HfO₂, Hf₀.₅Zr₀.₅O₂ and ZrO₂ on one electrode, beyond the usual shift between those films, 30% of the barriers differed by over 0.25 eV (14% of their mean), and the worst by 2.5 eV, which can reverse the change on switching. So such a difference may come from the face that was found, and not from the film or electrode."], "members": [{"member": "9 cation planes", "note": "It has doubts on its thinness.", "r²SCAN+rVV10": 0.014}, {"member": "13 cation planes", "r²SCAN+rVV10": 0.018}, {"member": "17 cation planes", "r²SCAN+rVV10": 0.02}, {"member": "21 cation planes", "r²SCAN+rVV10": 0.017}, {"member": "25 cation planes", "r²SCAN+rVV10": 0.017}]}, {"quantity": "the field along the polarisation, in MV/cm", "methods_and_checks": ["Each is a shorted, periodic stack at 0 K, relaxed in r²SCAN+rVV10 in VASP from one domain, with interfaces that the learned potential PET-MAD proposed. The other methods are single points on that structure. The electrodes are strained onto the film, by amounts and in cells that can differ between members. An alloy is one ordered arrangement. A stack with an electrode of pure Fe, Co or Ni has collinear spin, and any other has no spin, even if it's magnetic. A barrier is the distance from the Fermi level to the film's band edge, extrapolated to its outermost cations along the straight line of the electrostatic potential at its middle's atoms, whose slope is the field. In a polar (001) fluorite that line is fitted with a tail from each face, which falls to 31% a plane, so its field is the one that the middle would have without the faces' distortions. A cubic electrode on a perovskite starts from one registry in both polarities, and otherwise each polarity has its own lowest interfaces. A change in their bonding can outweigh the imperfect screening, and reverse the sign. The barriers' changes on switching also miss our mark. Eight are a mean of 0.7 eV (130%) from measured ones, which is worse than guessing no change. SrRuO₃'s screening length on BaTiO₃ is 2.1 and 3.4 times two measured ones. An electrode twice as thick moved two stacks' changes by 0.05 eV (14 and 10%). Faces of nearly the same energy can have very different barriers, and the search can miss a lower one. Between HfO₂, Hf₀.₅Zr₀.₅O₂ and ZrO₂ on one electrode, beyond the usual shift between those films, 30% of the barriers differed by over 0.25 eV (14% of their mean), and the worst by 2.5 eV, which can reverse the change on switching. So such a difference may come from the face that was found, and not from the film or electrode."], "members": [{"member": "9 cation planes", "note": "It has doubts on its thinness.", "r²SCAN+rVV10": -1.59, "PBEsol": -1.48, "LDA": -1.62, "RPBE": -1.6, "TASK": -2.09}, {"member": "13 cation planes", "r²SCAN+rVV10": -1.38, "PBEsol": -1.27, "LDA": -1.37, "RPBE": -1.39, "TASK": -1.77}, {"member": "17 cation planes", "r²SCAN+rVV10": -1.2, "PBEsol": -1.11, "LDA": -1.18, "RPBE": -1.2, "TASK": -1.53}, {"member": "21 cation planes", "r²SCAN+rVV10": -0.81, "PBEsol": -0.75, "LDA": -0.79, "RPBE": -0.79, "TASK": -1.05}, {"member": "25 cation planes", "r²SCAN+rVV10": -0.7, "PBEsol": -0.63, "LDA": -0.69, "RPBE": -0.7, "TASK": -0.91}], "agreement": {"margin": 0.3, "all methods": {"on_each_member's_sign": {"agree": 5, "disagree": 0}, "on_each_pair's_order": {"agree": 7, "disagree": 0, "too_close_to_tell": 3}}, "PBEsol against r²SCAN+rVV10": {"on_each_member's_sign": {"agree": 5, "disagree": 0}, "on_each_pair's_order": {"agree": 7, "disagree": 0, "too_close_to_tell": 3}, "mean_difference": 0.088, "mean_absolute_difference_as_percent_of_the_mean_size": 7.7, "mean_absolute_difference_in_changes_between_members_as_percent_of_their_mean_size": 6.0}, "LDA against r²SCAN+rVV10": {"on_each_member's_sign": {"agree": 5, "disagree": 0}, "on_each_pair's_order": {"agree": 7, "disagree": 0, "too_close_to_tell": 3}, "mean_difference": 0.006, "mean_absolute_difference_as_percent_of_the_mean_size": 1.6, "mean_absolute_difference_in_changes_between_members_as_percent_of_their_mean_size": 4.7}, "RPBE against r²SCAN+rVV10": {"on_each_member's_sign": {"agree": 5, "disagree": 0}, "on_each_pair's_order": {"agree": 7, "disagree": 0, "too_close_to_tell": 3}, "mean_difference": 0.0, "mean_absolute_difference_as_percent_of_the_mean_size": 0.7, "mean_absolute_difference_in_changes_between_members_as_percent_of_their_mean_size": 3.0}, "TASK against r²SCAN+rVV10": {"on_each_member's_sign": {"agree": 5, "disagree": 0}, "on_each_pair's_order": {"agree": 7, "disagree": 0, "too_close_to_tell": 3}, "mean_difference": -0.334, "mean_absolute_difference_as_percent_of_the_mean_size": 29.4, "mean_absolute_difference_in_changes_between_members_as_percent_of_their_mean_size": 31.1}}}]}